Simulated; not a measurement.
{"formula": "CuSe2O5", "space_group": "P2_1/c", "property": "Bader charges", "method": {"name": "r²SCAN+U (U = 3 eV on Cu), with Bader's analysis of the density", "program": "our DFT code", "known_error": "In our tests on over 100 crystals, our DFT code's and VASP's mean charges of an element differed by 0.01 e in the median, and by about 0.3 e at most, in perchlorates, where our DFT code's match a calculation with all the electrons."}, "notes": ["Sites are numbered by element in the order of the structure's list, and are given only where an element's atoms differ by 0.05 e or more.", "A Bader charge is not an oxidation state: in a salt it's usually smaller, and in an alloy it also counts how the atoms share the space.", "Our own script averages the atoms' charges, and gives any maximum of the density on a bond between two like atoms of a non-metal or metalloid to those atoms.", "The remaining notes are on the crystal's structure and ground state.", "In our tests on ten oxides and oxychlorides of divalent Cu, the gap in r²SCAN with a U missed measured ones by 0.4 eV on average, and was from 1.0 too narrow to 0.4 too wide.", "r²SCAN+U can choose the wrong magnetic order, or give one to a crystal that really has none."], "values": {"mean_charges_e": {"Cu": 1.3, "Se": 2.09, "O": -1.09}, "charges_of_unlike_sites_e": {"O1": -1.09, "O2": -1.13, "O3": -1.09, "O4": -1.05, "O5": -1.13}, "mean_basin_volumes_Å3": {"Cu": 9.9, "Se": 15.6, "O": 14.2}}, "structure": {"cell": {"a": 7.023, "b": 8.85, "c": 7.583, "beta": 108.3}, "sites": [["Cu", "4e", 0.1705, 0.0173, 0.2033], ["Se", "4e", 0.1635, 0.6884, 0.0283], ["Se", "4e", 0.3827, 0.2053, 0.9304], ["O", "4e", 0.0236, 0.6118, 0.8285], ["O", "4e", 0.1111, 0.6251, 0.4929], ["O", "4e", 0.2208, 0.1521, 0.4161], ["O", "4e", 0.3902, 0.6845, 0.9567], ["O", "4e", 0.382, 0.1188, 0.1275]], "relaxed_in": "r²SCAN+U (U = 3 eV on Cu)", "starting_structure": "a calculated one from the Open Quantum Materials Database"}, "ground_state": {"method": "r²SCAN+U", "program": "our DFT code", "energy_above_hull_meV_per_atom": 0, "magnetic_order": "antiferromagnetic"}, "run_times": {"this_property": ["Our DFT code, r²SCAN+U single point with Bader charges (32 atoms, 90 k-points, spin-polarised): 2.5 min on 16 vCPUs (AMD EPYC)."]}}